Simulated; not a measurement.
{"formula": "CaCoNiAs2", "space_group": "I-4m2", "property": "plasma frequency and Fermi velocity", "method": {"name": "r²SCAN", "program": "The DFT code and BoltzTraP2 26.3.1", "known_error": "In our tests on 28 metals, its plasma frequencies missed the measured ones by 13% in the median and were mostly too high, most of all in the magnets Fe and FeSn, at 1.7 and 2.6 times the measured."}, "notes": ["BoltzTraP2 interpolated the bands from 264 irreducible k-points. The sums over the Fermi surface are at 300 K, without spin–orbit coupling. The plasma frequency is Drude's, unscreened. All electrons are taken to have one mean free path λ, which isn't calculated. Correlations that make electrons heavier are left out.", "These are the figures of the magnetic order that is given, and can change much with that order.", "The remaining notes are on the crystal's structure and ground state.", "r²SCAN puts the magnetic metals Cr, Fe and Co too low in energy beside many of their compounds, so one that has been made can seem unstable, most of all where that element is among its competing phases.", "r²SCAN can give a metal moments that are too large, or that the real one lacks, and can choose the wrong order."], "caution": "The crystal's structure or ground state is in some doubt; see the notes after the results.", "structure": {"cell": {"a": 3.985, "c": 10.286}, "sites": [["Ca", "2a", 0, 0, 0], ["Co", "2c", 0, 0.5, 0.25], ["Ni", "2d", 0, 0.5, 0.75], ["As", "4e", 0, 0, 0.3704]], "relaxed_in": "r²SCAN", "starting_structure": "a calculated one from the Open Quantum Materials Database"}, "values": {"plasma_frequency_eV": 3.94, "rms_fermi_velocity_1e5_m_per_s": 5.16, "resistivity_times_mean_free_path_1e-16_ohm_m2": 17.8, "lowest_plasma_frequency_eV": 3.85, "highest_plasma_frequency_eV": 4.13, "resistivity_times_mean_free_path_along_best_axis_1e-16_ohm_m2": 16.2, "resistivity_times_mean_free_path_along_worst_axis_1e-16_ohm_m2": 18.8, "spin_polarisation_of_current_percent": 44}, "ground_state": {"method": "r²SCAN", "program": "dft", "energy_above_hull_meV_per_atom": 1, "magnetic_order": "ferromagnetic", "kind_of_order_is_decided_in_this_method": false}, "notes_on_the_results": {"notes": ["The plasma frequency is 3.85 eV in the ab plane and 4.13 along c, with a root mean square of 3.94.", "The resistivity times λ is 18.8 × 10⁻¹⁶ Ω m² in the ab plane and 16.2 along c, with a harmonic mean of 17.8.", "The mean plasma frequency is 3.35 eV for the majority spin and 2.08 eV for the minority spin, which add in squares. In these sums the two spins have 0.19 and 0.18 states per eV and atom, with root-mean-square velocities of 6.11 and 3.91 × 10⁵ m/s. With one relaxation time, the current's spin polarisation is 44%, in favour of the majority spin.", "The remaining notes are on the crystal's structure and ground state.", "The magnetic order is undecided, since the lowest states are too close to rank with confidence."]}, "run_times": {"this_property": ["r²SCAN single point with band energies (5 atoms, 1,568 k-points, bands at 89 k-points, spin-polarised): 27 s on 4 vCPUs (AMD EPYC).", "r²SCAN single point with band energies, 2 runs (5 atoms, 1,568 k-points, spin-polarised): 19 s (bands at 264 k-points) and 28 s (bands at 320 k-points) on 16 vCPUs (AMD EPYC).", "BoltzTraP2, band interpolation and Boltzmann transport, 2 runs (5 atoms, 8 bands): 11 s (89 irreducible k-points) and 12 s (264 irreducible k-points) on 4 vCPUs (AMD EPYC).", "Together these used 16 vCPU-minutes."]}}